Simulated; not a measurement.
{"formula": "Mg3HgS4", "space_group": "P-43m", "property": "point defect", "of": {"defect": "interstitial H"}, "method": {"name": "r²SCAN supercell at one k-point, searched from several starting structures in PBEsol, corrected for its size, and set against HSE06's band edges", "program": "VASP 6.6.1, with our DFT code for the band edges and the permittivity, and pydefect 0.10.1 for the correction", "known_error": "Hydrogen's levels were 0.07 eV from measured ones on average in eight semiconductors; formation energies were 0.5 eV off for Schottky and Frenkel pairs, nearly all in halides, and a like calculation of neutral oxygen vacancies was 0.8 eV off."}, "notes": ["Charges from +1 to −1 were calculated, in a supercell of 48 atoms whose images lie 9.9 Å apart. There, at one mean-value k-point, away from Γ, VASP relaxed ten defect structures with PBEsol, and then, with r²SCAN, the best at each charge that the defect held. A relaxation stops, often at its first step in the second functional, once it is predicted to gain under 4 meV more in the first or 8 meV in the second, and that gain is counted. One that runs out of steps may have up to 50 meV left. The size correction (after Kumagai and Oba) uses a static permittivity of 8.5.", "Only its likeliest places were calculated, so a lower one may have been missed. Only the nearest neighbours are listed, so longer bonds may be left out. HSE06 often makes so wide a gap too narrow, by a few tenths of an eV or, in the widest, by over 2 eV, so levels may lie further from one edge or both than is given, and one just inside the true gap may be missed. The edges' error also passes into the formation energies of charged states, and of those with a shallow or localised carrier.", "The remaining notes are on the crystal's structure and ground state.", "The gap in r²SCAN is typically 20 to 30% too narrow, by our tests."], "caution": "Some of these results are doubtful; see the notes after them.", "values": {"host_band_gap_eV": 2.98, "stable_charges": [1, -1], "further_charges_may_be_stable": true, "transition_levels": [{"charges": "+1/-1", "above_valence_band_eV": 2.43, "below_conduction_band_eV": 0.55}], "formation_energy_with_fermi_level_at_valence_band_top_eV": {"+1": -0.45, "-1": 4.41}, "formation_energy_with_fermi_level_in_mid_gap_eV": 1.04, "growth_for_these_energies": {"favours_the_defect": "most", "chemical_potentials_from_elements_at_0_K_eV": {"H": -0.71}, "in_equilibrium_with": ["H₂ gas at 1000 K and 1 bar"]}}, "structure": {"cell": {"a": 5.724}, "sites": [["Mg", "3c", 0, 0.5, 0.5], ["Hg", "1a", 0, 0, 0], ["S", "4e", 0.2587, 0.2587, 0.2587]], "relaxed_in": "r²SCAN", "starting_structure": "a calculated one, made by putting other elements into a structure from the Materials Project or the Crystallography Open Database and relaxing it with the learned potential PET-OMat"}, "ground_state": {"method": "r²SCAN", "program": "our DFT code", "energy_above_hull_meV_per_atom": 34, "magnetic_order": "none"}, "notes_on_the_results": {"notes": ["Aligned by the mean electrostatic potential, HSE06's valence-band top lies 0.41 eV below r²SCAN's, and its conduction-band bottom 0.17 eV above r²SCAN's, whose gap is 2.40 eV with the supercell's settings. These values leave out spin–orbit coupling, which narrows the ground state's gap by 0.02 eV. Unless it is said below, a deep level stays put while those edges move, so its depth changes by that edge's shift.", "The level (+1/−1) takes more than one electron at once, but there the charge 0 lies 0.06 eV higher with its electron self-trapped (and its self-interaction taken out), so near that a negative U isn't shown.", "At a charge of +1, it has 1 S at 1.37 Å, and one Hg atom has moved 0.8 Å away from it. At a charge of −1, it has 3 Mg at 2.00 Å.", "The following capture's numbers are only for information, and aren't settled, since one of its two states is never stable. At a charge of 0 the defect can capture a hole from the valence-band top, which frees 2.49 eV. The atoms then move, by 6.2 amu^½ Å in mass-weighted distance, and give 0.80 eV to phonons, so the emission peaks at 1.69 eV. Of that relaxation, 0.17 eV is the correction for the cell's size, mostly for the ions' polarisation beyond it. The motion and its forces are only those within the cell. By the forces that set off that motion, the phonons' mean energy is 84 meV, and so the Huang–Rhys factor is 9.5. That makes the band 0.61 eV wide at half its height in the cold, and 0.63 eV at 300 K. The two states' parabolas cross 0.89 eV up, which is the classical barrier to capture without light. Any error in HSE06's gap passes into these energies. This capture is at the level (+1/0), 2.49 eV above the valence-band top and 0.49 eV below the conduction-band bottom. That isn't among the levels above, since the state at a charge of 0 misses being stable by 0.06 eV where it comes nearest. In that state the electron traps itself. 37% of its orbital is on one Hg, with 51% in all on four S nearby. The Hg's 3 bonds to S, of 2.48 Å, lengthen by 0.16 Å. The Hg moves 0.50 Å relative to those neighbours.", "With the Fermi level at the valence-band top, the formation energy is 2.04 eV at a charge of 0. By these runs that charge is never stable.", "H₂ is taken as no richer than at 1000 K and 1 bar, and all else is at 0 K. Steam and hydrogen's other gaseous compounds are counted only as solids at 0 K, so in a crystal that hydrogen reduces easily the true formation energy is higher. With the Fermi level less than 0.45 eV above the valence-band top its energy is below zero, so it would form until it had pushed the Fermi level back.", "Another form of this crystal is 4 meV per atom lower, so this one may be unstable to a distortion that this supercell can't hold."]}, "run_times": {"this_property": ["Our DFT code, r²SCAN single point (8 atoms, 54 k-points): 3 s on 4 vCPUs (AMD EPYC 9R45).", "Our DFT code, HSE06 single point with band energies (8 atoms, 54 k-points, bands at 2 k-points): 20 s on 16 vCPUs (AMD EPYC).", "Our DFT code, r²SCAN single point with band energies (8 atoms, 5×5×5 k-mesh, bands at 4 k-points): 5 s on 4 vCPUs (Intel Xeon 6975P-C).", "Our DFT code, r²SCAN DFPT Γ-point phonons, permittivity and Born charges with their ground state (8 atoms, 5×5×5 k-mesh, further k-points of its own for the field's response): 23 s on 16 vCPUs (AMD EPYC).", "pydefect, finite-size charge corrections, 17 runs: 2 to 3 s each on 4 vCPUs (Intel Xeon), summing to 36 s.", "Its runs, timed or not, include those on the perfect crystal, and any on an element, but not those behind its hull of competing phases."]}}